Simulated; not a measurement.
{"formula": "Sr2RhIrGe2", "space_group": "Ibam", "property": "electric field gradients and quadrupole couplings", "method": {"name": "r²SCAN+rVV10", "program": "dft", "known_error": "These runs use's own PAW data, which differ from the ground state's."}, "notes": ["The gradients are for atoms at rest. Vzz is the tensor's principal value of largest size. A coupling is the size of eQVzz/h, for the isotope's tabulated quadrupole moment Q (Stone, IAEA, INDC(NDS)-0833, 2021).", "Spin–orbit coupling is left out, which can move the gradients at and beside Ir. In our tests it moved some heavy elements' by next to nothing, and Bi's in Bi₂Se₃ by over half."], "caution": "Some of these results are doubtful; see the notes after them.", "structure": {"cell": {"a": 5.876, "b": 16.982, "c": 5.874}, "sites": [["Sr", "8j", 0.2492, 0.1539, 0], ["Rh", "4a", 0, 0, 0.25], ["Ir", "4b", 0.5, 0, 0.25], ["Ge", "8j", 0.2494, 0.4218, 0]], "relaxed_in": "r²SCAN+rVV10", "starting_structure": "a calculated one from the Alexandria database"}, "values": {"sites": {"Sr": {"Vzz_1e21_V_per_m2": -4.36, "asymmetry": 0.01, "isotope": "87Sr", "quadrupole_coupling_size_MHz": 32.2, "highest_NQR_line_MHz": 5.36}, "Rh": {"Vzz_1e21_V_per_m2": -1.31, "asymmetry": 0.76}, "Ir": {"Vzz_1e21_V_per_m2": 5.8, "asymmetry": 0.54, "Vzz_axis": "along b", "isotope": "191Ir", "quadrupole_coupling_size_MHz": 114, "highest_NQR_line_MHz": 59.9}, "Ge": {"Vzz_1e21_V_per_m2": 2.06, "asymmetry": 0.34, "isotope": "73Ge", "quadrupole_coupling_size_MHz": 9.75, "highest_NQR_line_MHz": 1.61}}}, "ground_state": {"method": "r²SCAN+rVV10", "program": "dft", "energy_above_hull_meV_per_atom": 13, "magnetic_order": "none"}, "notes_on_the_results": {"notes": ["By Löwdin's projections in the DFT code, Ir's d orbitals hold 8.06 electrons, and dxy + dx²−y² − (dxz + dyz)/2 − dz² is −0.14, with z along the axis of Vzz. These counts move charge from anions to cations, so they compare only between sites with like neighbours, and to about 0.03 electron. A positive imbalance makes Vzz more positive, but uneven p orbitals, which aren't counted, often outweigh it.", "The gradient at Ir is less sure than the known error says.", "At Sr, Rh and Ge, a coarser mesh of k-points may change the gradient by up to a quarter, or by 0.04 × 10²¹ V/m² where it is small."]}, "run_times": {"this_property": ["r²SCAN+rVV10 single point with electric field gradients (12 atoms, 768 k-points): 2.6 min on 4 vCPUs (Intel Xeon).", "r²SCAN+rVV10 single point with electric field gradients on a coarser k-mesh as a check (12 atoms, 288 k-points): 68 s on 4 vCPUs (Intel Xeon).", "r²SCAN+rVV10 single point (12 atoms, 288 k-points): 20 s on 16 vCPUs (AMD EPYC).", "Together these used 20 vCPU-minutes."]}}